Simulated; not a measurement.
{"title": "Selective deposition: H₂ [hydrogen] on what RuCpEt(CO)₂ [dicarbonyl(cyclopentadienyl)(ethyl)ruthenium] leaves on amorphous SiO₂ with 4.1 OH per nm²", "notation": "A star marks what is bound to the surface. Cp is cyclopentadienyl, Et is ethyl and CO is carbonyl. Where an atom is called the face's, it may be the fragment's.", "series": [{"series": "Selective deposition: H₂ [hydrogen] on what RuCpEt(CO)₂ [dicarbonyl(cyclopentadienyl)(ethyl)ruthenium] leaves on each surface", "what_changes": "the surface"}, {"series": "Selective deposition: H₂ [hydrogen] on what each precursor leaves on amorphous SiO₂ with 4.1 OH per nm²", "what_changes": "the precursor"}, {"series": "Selective deposition: each co-reactant on what RuCpEt(CO)₂ [dicarbonyl(cyclopentadienyl)(ethyl)ruthenium] leaves on amorphous SiO₂ with 4.1 OH per nm²", "what_changes": "the co-reactant"}], "method": {"slab": "The slab was cut from a glass that the learned potential PET-MAD-S 1.6 quenched from the melt, and that r²SCAN+rVV10 relaxed to zero stress. Its lower part is held, and the cut bonds there are capped with H or OH. That potential chose which silanols to condense, and annealed the top, and r²SCAN+rVV10 then chose among several forms. It carries the product of the fastest first reaction that was found, O–H* + RuCpEt(CO)₂ → O–Ru(C₅H₅)(CO)₂* + C₂H₆. For this record DFT relaxed all but the 34 held atoms of the slab's 115 (RuSi₂₉C₇H₁₆O₆₂), in a periodic cell of 12.05 by 12.04 Å at 91° (1.45 nm²) that is 27.5 Å high.", "dft": "Plane-wave PAW DFT, with a cutoff of 540 eV (around which the plane waves fade out), the Γ point alone, Gaussian smearing of 0.01 eV and a dipole correction. Each gas is one molecule in a box, at the same cutoff. Structures were converged on r²SCAN+rVV10's own forces, to 0.03 eV/Å unless a doubt says otherwise, by our optimiser, in which a learned potential only chooses the next point. Each energy is then a single point with a search for lower electronic states, magnetic ones included. The values in HSE06-D3(BJ), optB88-vdW, rev-vdW-DF2 and ωB97M-V are such single points on r²SCAN+rVV10's structures, and not those methods' own minima or saddles.", "search_for_poses": "The bound state is the lowest unreacted one that the searches for reactions met, so only places near the reacting sites were tried.", "search_for_reactions": "The sorts of reaction were chosen by rule, from the molecule's groups and the face's sites. Each was searched with the potential PET-MAD (PET-MAD-S 1.6, learned from r²SCAN without spin), with D3(BJ) added, from many docked starts at a few sites of each kind, by climbing from half-made bonds and by driving them. A second search with a learned potential proposed further paths. DFT followed the likeliest paths of the likeliest sorts, going by their tops and by how firmly their products are held. A product is its own path's, and a lower one may lie at another site. A saddle has a negative curvature in DFT, and was followed down on both sides. No barrier was searched for between the gas, the bound state and a path's own start. A lower path, or another reaction altogether, may exist.", "warnings": "The optimiser's points go through the program's interface for dynamics, which can warn of a trajectory's energy whenever the search jumps to an unrelated structure. A real change of electronic state at a given structure shows against its single point, and is then listed as a doubt.", "states": "All of these are r²SCAN+rVV10's, unless a key names another method. An atom's number is its place in the cell, and a bonded neighbour is any atom within about 1.3 times the sum of the covalent radii, which at a saddle can be a mere contact. Energies count from the surface before the step, with any arriving gas far away. An imaginary wavenumber is from DFT's curvature along a direction that the optimiser's model gave, so its size is a lower limit. A slab's gap and edges are those of the whole thin slab at its k-points, surface states and underside included, so they aren't the material's own. Where a molecule has no bound empty level, its LUMO is a state of its box. The dipole is the whole cell's, and is positive where its positive end is on top. Lists of vibrations hold the other atoms still, and so can give a smaller imaginary one. Positions are those of the molecule and the atoms that hold it, with the vacuum along +z."}, "known_errors": ["This method's transition states missed our check against measurements: r²SCAN+rVV10 put 18 of 19, mostly of small molecules on silicon and metals, lower against the gas than experiments do, and was off by 0.38 eV on average (76% of their mean size, or 3.7 decades in a rate at 250 °C), and rev-vdW-DF2 by 0.30 eV (59%). A second check judged r²SCAN+rVV10's mean errors by pass marks that we fixed beforehand. Its measurements are mostly of small molecules, and its desorptions mostly of weakly bound ones, near 200 K. The 55 free-energy barriers to desorption from metals were 22% off, mostly too high, which passes, but is no better than guessing one value for all (rev-vdW-DF2 was 30% off, mostly too low, and misses). Without Au and Ag r²SCAN+rVV10's error is 32%, which would miss. The 31 on bare oxides and graphite were 18% off, which passes (rev-vdW-DF2 was 29% off, and misses). The 20 prefactors of desorption were 1.5 decades off, mostly too high, which only just passes, but is no better than guessing one value for all. The 16 free-energy barriers to a first reaction on metals were 26% off, mostly too low, which misses (rev-vdW-DF2 was 26% off, mostly too low, and misses). The 14 free-energy barriers to a layer's decomposition on metals were 51% off, mostly too high, which misses, and is no better than guessing one value for all (rev-vdW-DF2 was 50% off, and misses). The worst was four times too high, in a perfect layer that left its fragments no free site, and 3 more layers gave no value. The 10 chances that a precursor reacts at a collision were 4.2 decades off, too high in 8, which misses, and is no better than guessing one value for all (rev-vdW-DF2 was 4.0 decades off, too high in 8, and misses). About half of those references are our estimates from the dose that saturates a face, whereas the calculation is for its best site. The 12 chances that H₂ or CH₄ reacts at a collision with a metal were 1.6 decades off, too high in 12, which passes (rev-vdW-DF2 was 1.0 decades off, too high in 10, and passes). The 43 full layers' densities were 27% off, which misses. On metals the outcome was right for 42 of 43 molecules that react on heating, and 18 of 27 that leave whole, which misses. Another 5 of its slowest cases hadn't ended. No rate was checked for a precursor of Mo, Ru or Hf, on a native oxide, or for any precursor on a layer.", "In r²SCAN+rVV10, 39 bound states moved by 0.02 eV on average (1% of the binding), and by 0.2 eV at most. The tops of 34 fastest reactions moved by 0.11 eV (11% of the barrier): four were lower by 0.1 to 0.5 eV, and three were higher, the worst by 0.8 and 1.2 eV. Once a slower reaction's top fell by 0.5 eV, which made it the fastest. Both searches share their potentials and their rules for sites, so they can miss the same path.", "Outside the rates, energies are electronic ones, extrapolated to no smearing, with no zero-point, thermal or entropy terms and no spin–orbit coupling. They hold for this slab and coverage, and the slab's size wasn't varied for this case.", "The face is one ideal slab, without steps, defects or impurities other than any that its description names, and it carries one such molecule in each cell.", "These are calculated steps on ideal slabs, and no forecast of whether or where a film grows, even where the methods agree. A rule that we built on such steps called 22 of 50 published cases of selective deposition rightly (44%), where always saying “no selectivity” gets 25.", "The SiO₂ slab isn't in its lowest form. The values here count from the slab as it was prepared, unless they say otherwise."], "doubts": ["This is one patch of 1.5 nm² of one glass, whose sites differ from each other and from other patches'. It has strained small rings, and hollows about 5 Å deep.", "The fragment is taken as given. By r²SCAN+rVV10 at 250 °C and 10 Pa it forms at 10^-2.0 s⁻¹ for each site. That first reaction has doubts of its own."], "binding": {"value": {"quantity": "adsorption energy, which is negative where it binds. With its sign turned it's the barrier to desorption, if none lies in the way of adsorption", "eV": {"r²SCAN+rVV10": -0.1, "HSE06-D3(BJ)": -0.11, "optB88-vdW": -0.11, "rev-vdW-DF2": -0.09, "ωB97M-V": -0.1}, "agreement": "The slab's 5 methods with dispersion agree on the sign, and span 0.02 eV, about a value near zero."}, "held_by": "no bond or hydrogen bond, going by distances", "shortest_distances_Å": {"its H to the face's H": 2.19}, "states": {"the surface alone": {"bonded_neighbours_Å": {"H93": "O92 0.96"}, "bader_charges_e": {"H93": 0.61}, "gap_eV": {"r²SCAN+rVV10": 3.4, "HSE06-D3(BJ)": 4.56}, "band_edges_from_the_vacuum_eV": {"r²SCAN+rVV10": {"highest_filled": -6.51, "lowest_empty": -3.11}, "HSE06-D3(BJ)": {"highest_filled": -7.09, "lowest_empty": -2.53}}, "dipole_e_Å": -0.54}, "the free molecule": {"bonded_neighbours_Å": {"H116": "H117 0.74", "H117": "H116 0.74"}, "bader_charges_e": {"H116": 0.0, "H117": 0.0}, "homo_lumo_gap_eV": {"r²SCAN+rVV10": 10.91, "HSE06-D3(BJ)": 11.49}}, "the bound molecule": {"bonded_neighbours_Å": {"H93": "O92 0.96", "H116": "H117 0.75", "H117": "H116 0.75"}, "bader_charges_e": {"H93": 0.61, "H116": -0.02, "H117": 0.03, "sum over the atoms from the gas": 0.01}, "gap_eV": {"r²SCAN+rVV10": 3.4, "HSE06-D3(BJ)": 4.57}, "dipole_e_Å": -0.52}}, "vibrations": {"method": "r²SCAN+rVV10, harmonic, with imaginary wavenumbers written as negative", "moving_atoms": "H2", "zero_point_energy_less_the_reactants_eV": 0.07, "wavenumbers_per_cm": [4353, 410, 294, 179, 169, 108]}, "positions_Å": "O92 11.23 0.82 15.81; H93 11.01 1.48 16.48; H116 10.11 3.05 17.71; H117 9.47 2.84 17.39"}, "reactions": [{"sort": "scission of its H–H bond across the fragment's bond to the face", "equation": "Ru(C₅H₅)(CO)₂* + H₂ → RuH(C₅H₅)(CO)₂* + H*, with that H on an atom that held the fragment, and then RuC₇H₆O₂ leaves to the gas", "reacting_bonds": {"where_the_path's_search_began": "with its hydrogen going to an O atom bonded to one Ru and one Si", "bonds_to_form": ["H117–O97", "Ru101–H116"], "bonds_to_break": ["H116–H117"], "bonds_free_to_break_or_stay": ["Ru101–O97"]}, "outcome": "One saddle was found on the path. The by-product was then taken away and the rest relaxed by DFT, with no saddle for its leaving searched for.", "doubts": ["Some of these results are doubtful; see the notes after them."], "values": [{"quantity": "barrier, from the bound molecule to the highest saddle", "eV": {"r²SCAN+rVV10": 1.15, "HSE06-D3(BJ)": 1.19, "optB88-vdW": 1.13, "rev-vdW-DF2": 1.13, "ωB97M-V": 1.19}, "agreement": "The slab's 5 methods with dispersion span 0.06 eV, or 5% of r²SCAN+rVV10's value."}, {"quantity": "energy of the highest saddle, from the reactants apart", "eV": {"r²SCAN+rVV10": 1.06, "HSE06-D3(BJ)": 1.08, "optB88-vdW": 1.02, "rev-vdW-DF2": 1.04, "ωB97M-V": 1.09}, "agreement": "The slab's 5 methods with dispersion agree on the sign, and span 0.07 eV, or 7% of r²SCAN+rVV10's value."}, {"quantity": "reaction energy with all the products on the surface, from the reactants apart", "eV": {"r²SCAN+rVV10": -0.64, "HSE06-D3(BJ)": -0.78, "optB88-vdW": -0.46, "rev-vdW-DF2": -0.54, "ωB97M-V": -0.61}, "agreement": "The slab's 5 methods with dispersion agree on the sign, and span 0.32 eV, or 50% of r²SCAN+rVV10's value."}, {"quantity": "reaction energy with the by-product in the gas, from the reactants apart", "eV": {"r²SCAN+rVV10": 0.25, "HSE06-D3(BJ)": 0.24, "optB88-vdW": 0.64, "rev-vdW-DF2": 0.29, "ωB97M-V": 0.35}, "agreement": "The slab's 5 methods with dispersion agree on the sign, and span 0.40 eV, or 160% of r²SCAN+rVV10's value."}, {"quantity": "desorption energy of the by-product, which includes the surface's relaxation afterwards, with no barrier searched for", "eV": {"r²SCAN+rVV10": 0.9, "HSE06-D3(BJ)": 1.02, "optB88-vdW": 1.1, "rev-vdW-DF2": 0.83, "ωB97M-V": 0.96}, "agreement": "The slab's 5 methods with dispersion agree on the sign, and span 0.27 eV, or 30% of r²SCAN+rVV10's value."}], "states": [{"state": "the path's start", "is": "a minimum", "energy_eV": -0.1, "lengths_Å": {"H117–O97": 2.7, "Ru101–H116": 5.16, "H116–H117": 0.75, "Ru101–O97": 2.15}, "bonded_neighbours_Å": {"O97": "Si74 1.59, Ru101 2.15", "Ru101": "C114 1.87, C112 1.88, C102 2.21, C103 2.22, C104 2.25, C106 2.28, C105 2.29, O97 2.15", "H116": "H117 0.75", "H117": "H116 0.75"}, "bader_charges_e": {"O97": -1.47, "Ru101": 1.0, "H116": -0.02, "H117": 0.03, "sum over the atoms from the gas": 0.01}, "gap_eV": {"r²SCAN+rVV10": 3.4, "HSE06-D3(BJ)": 4.57}, "dipole_e_Å": -0.52}, {"state": "the saddle", "is": "a saddle", "energy_eV": 1.06, "lengths_Å": {"H117–O97": 2.11, "Ru101–H116": 2.37, "H116–H117": 0.76, "Ru101–O97": 2.73}, "angles_deg": {"H116–H117–O97": 140, "Ru101–O97–H117": 57, "H117–H116–Ru101": 82, "O97–Ru101–H116": 64}, "imaginary_wavenumber_per_cm": 315, "bonded_neighbours_Å": {"O97": "Si74 1.57", "Ru101": "C112 1.87, C114 1.90, C103 2.16, C102 2.18, C106 2.25, C104 2.28, C105 2.30", "H116": "H117 0.76", "H117": "H116 0.76"}, "bader_charges_e": {"O97": -1.54, "Ru101": 0.94, "H116": -0.02, "H117": 0.05, "sum over the atoms from the gas": 0.03}, "gap_eV": {"r²SCAN+rVV10": 2.26, "HSE06-D3(BJ)": 3.34}, "dipole_e_Å": -0.36}, {"state": "the path's end", "is": "a minimum", "energy_eV": -0.64, "lengths_Å": {"H117–O97": 0.99, "Ru101–H116": 1.6, "H116–H117": 1.67, "Ru101–O97": 3.48}, "bonded_neighbours_Å": {"O97": "H117 0.99, Si74 1.62", "Ru101": "H116 1.60, C112 1.86, C114 1.86, C106 2.26, C102 2.27, C105 2.28, C104 2.28, C103 2.29", "H116": "Ru101 1.60", "H117": "O97 0.99"}, "bader_charges_e": {"O97": -1.48, "Ru101": 0.76, "H116": -0.18, "H117": 0.62, "sum over the atoms from the gas": 0.44}, "gap_eV": {"r²SCAN+rVV10": 4.28, "HSE06-D3(BJ)": 5.01}, "dipole_e_Å": -0.82}, {"state": "the product without its by-product", "bonded_neighbours_Å": {"O97": "H117 0.96, Si74 1.63", "H117": "O97 0.96"}, "bader_charges_e": {"O97": -1.43, "H117": 0.62}, "gap_eV": {"r²SCAN+rVV10": 6.19, "HSE06-D3(BJ)": 7.32}, "dipole_e_Å": -0.35}], "vibrations_at_its_top": {"method": "r²SCAN+rVV10, harmonic, with imaginary wavenumbers written as negative", "moving_atoms": "CH2ORu", "zero_point_energy_less_the_reactants_eV": 0.08, "wavenumbers_per_cm": [4155, 1646, 853, 617, 505, 493, 467, 398, 360, 313, 287, 267, 228, 178, -283]}, "positions_Å": {"the saddle": "Si74 7.34 1.96 14.89; O97 7.19 2.98 16.08; Ru101 4.66 3.83 16.66; C102 2.97 4.94 15.83; C103 2.96 3.58 15.36; C104 4.09 3.42 14.49; C105 4.82 4.62 14.51; C106 4.14 5.57 15.33; C112 4.10 4.35 18.37; C114 4.74 2.02 17.24; H116 6.41 5.12 17.60; H117 6.79 4.47 17.53", "the product without its by-product": "Si74 7.39 1.82 14.83; O97 7.21 2.83 16.10; H117 6.98 2.45 16.95"}, "notes_on_the_results": {"doubts": ["Its by-product was taken away and the rest relaxed. A short scan of any bond that held it met nothing harder than the reaction itself, but no saddle was searched for, so the rate is an upper limit."]}}, {"sort": "transfer of its hydrogen to the fragment's C₅H₅", "equation": "Ru(C₅H₅)(CO)₂* + H₂ → RuH(CO)₂* + CpH", "reacting_bonds": {"where_the_path's_search_began": "at the grafted Ru, with the molecule's hydrogen going straight to the C₅H₅", "bonds_to_form": ["H117–C103", "Ru101–H116"], "bonds_to_break": ["H116–H117"], "bonds_free_to_break_or_stay": ["Ru101–C102", "Ru101–C103", "Ru101–C104", "Ru101–C105", "Ru101–C106"]}, "outcome": "Two saddles were found on the path.", "values": [{"quantity": "barrier, from the bound molecule to the highest saddle", "eV": {"r²SCAN+rVV10": 1.91, "HSE06-D3(BJ)": 1.91, "optB88-vdW": 1.79, "rev-vdW-DF2": 1.82, "ωB97M-V": 1.83}, "agreement": "The slab's 5 methods with dispersion span 0.12 eV, or 6% of r²SCAN+rVV10's value."}, {"quantity": "energy of the highest saddle, from the reactants apart", "eV": {"r²SCAN+rVV10": 1.81, "HSE06-D3(BJ)": 1.8, "optB88-vdW": 1.68, "rev-vdW-DF2": 1.73, "ωB97M-V": 1.73}, "agreement": "The slab's 5 methods with dispersion agree on the sign, and span 0.13 eV, or 7% of r²SCAN+rVV10's value."}, {"quantity": "reaction energy with all the products on the surface, from the reactants apart", "eV": {"r²SCAN+rVV10": 1.03, "HSE06-D3(BJ)": 0.99, "optB88-vdW": 1.09, "rev-vdW-DF2": 1.04, "ωB97M-V": 1.06}, "agreement": "The slab's 5 methods with dispersion agree on the sign, and span 0.10 eV, or 10% of r²SCAN+rVV10's value."}, {"quantity": "reaction energy with the by-product in the gas, from the reactants apart", "eV": {"r²SCAN+rVV10": 1.3, "HSE06-D3(BJ)": 1.26, "optB88-vdW": 1.47, "rev-vdW-DF2": 1.38, "ωB97M-V": 1.46}, "agreement": "The slab's 5 methods with dispersion agree on the sign, and span 0.21 eV, or 16% of r²SCAN+rVV10's value."}, {"quantity": "desorption energy of the by-product, which includes the surface's relaxation afterwards, with no barrier searched for", "eV": {"r²SCAN+rVV10": 0.27, "HSE06-D3(BJ)": 0.28, "optB88-vdW": 0.38, "rev-vdW-DF2": 0.33, "ωB97M-V": 0.4}, "agreement": "The slab's 5 methods with dispersion agree on the sign, and span 0.13 eV, or 48% of r²SCAN+rVV10's value."}], "states": [{"state": "saddle 1", "is": "a saddle", "energy_eV": 1.81, "lengths_Å": {"H117–C103": 3.87, "Ru101–H116": 2.33, "H116–H117": 0.76, "Ru101–C102": 2.16, "Ru101–C103": 2.2, "Ru101–C104": 2.18, "Ru101–C105": 2.13, "Ru101–C106": 2.18}, "angles_deg": {"H116–H117–C103": 24, "Ru101–C103–H117": 50, "H117–H116–Ru101": 147, "C102–Ru101–H116": 78, "C103–Ru101–H116": 90, "C104–Ru101–H116": 127, "C105–Ru101–H116": 142, "C106–Ru101–H116": 106}, "imaginary_wavenumber_per_cm": 320, "bonded_neighbours_Å": {"Ru101": "C112 1.96, C114 1.99, C105 2.13, C102 2.16, C106 2.18, C104 2.18, C103 2.20", "C102": "H107 1.08, C106 1.42, C103 1.44, Ru101 2.16", "C103": "H108 1.08, C104 1.41, C102 1.44, Ru101 2.20", "C104": "H109 1.08, C103 1.41, C105 1.44, Ru101 2.18", "C105": "H110 1.08, C106 1.43, C104 1.44, Ru101 2.13", "C106": "H111 1.08, C102 1.42, C105 1.43, Ru101 2.18", "H116": "H117 0.76", "H117": "H116 0.76"}, "bader_charges_e": {"Ru101": 0.83, "C102": -0.09, "C103": -0.08, "C104": -0.07, "C105": -0.07, "C106": -0.07, "H116": -0.02, "H117": 0.02}, "gap_eV": {"r²SCAN+rVV10": 1.22, "HSE06-D3(BJ)": 2.32}, "dipole_e_Å": -0.18, "other_bonds_since_the_reactants": "O97–Ru101 parted"}, {"state": "the path's end", "is": "a minimum", "energy_eV": 1.03, "lengths_Å": {"H117–C103": 1.19, "Ru101–H116": 1.59, "H116–H117": 2.38, "Ru101–C102": 2.25, "Ru101–C103": 2.25, "Ru101–C104": 2.3, "Ru101–C105": 2.36, "Ru101–C106": 2.3}, "bonded_neighbours_Å": {"Ru101": "H116 1.59, H117 1.96, C112 1.86, C114 1.89, C102 2.25, C103 2.25, C104 2.30, C106 2.30, C105 2.36", "C102": "H107 1.08, C106 1.39, C103 1.49, Ru101 2.25", "C103": "H108 1.09, H117 1.19, C102 1.49, C104 1.50, Ru101 2.25", "C104": "H109 1.08, C105 1.38, C103 1.50, Ru101 2.30", "C105": "H110 1.08, C104 1.38, C106 1.45, Ru101 2.36", "C106": "H111 1.08, C102 1.39, C105 1.45, Ru101 2.30", "H116": "Ru101 1.59", "H117": "C103 1.19, Ru101 1.96"}, "bader_charges_e": {"Ru101": 0.81, "C102": -0.1, "C103": -0.09, "C104": -0.09, "C105": -0.05, "C106": -0.06, "H116": -0.11, "H117": 0.03}, "gap_eV": {"r²SCAN+rVV10": 3.38, "HSE06-D3(BJ)": 4.6}, "dipole_e_Å": -0.26, "other_bonds_since_the_reactants": "O97–H98 and Ru101–H117 formed, and O96–H98 and O97–Ru101 parted"}, {"state": "the surface after the step", "is": "a minimum", "lengths_Å": {"Ru101–H116": 1.54}, "bonded_neighbours_Å": {"Ru101": "H116 1.54, C114 1.83, C112 1.85, O97 2.08, O94 2.24", "H116": "Ru101 1.54"}, "bader_charges_e": {"Ru101": 0.96, "H116": -0.02}, "gap_eV": {"r²SCAN+rVV10": 3.67, "HSE06-D3(BJ)": 4.77}, "band_edges_from_the_vacuum_eV": {"r²SCAN+rVV10": {"highest_filled": -6.91, "lowest_empty": -3.24}, "HSE06-D3(BJ)": {"highest_filled": -7.6, "lowest_empty": -2.83}}, "dipole_e_Å": -0.33, "other_bonds_since_the_reactants": "O94–Ru101 formed"}], "notes_on_the_results": {"doubts": ["At its path's end the fragment's metal has lost its last bond to the face, which the equation doesn't show."]}}], "rates": {"about": "Rates are by transition-state theory, from each named method's energies on r²SCAN+rVV10's structures, with a value for each temperature. The spread is the range of the methods' logarithms. rev-vdW-DF2 and optB88-vdW are close kin, so their agreement shows little. Gases are ideal, with their translation, rigid rotation, symmetry number and spin. Calculated vibrations are r²SCAN+rVV10's harmonic ones, of the whole molecule and of the surface's light atoms that it engages. A small imaginary one counts as real, and any under 50 cm⁻¹ is raised to that. Estimated vibrations come from a rule of ours, which turns a gas's rigid motions into soft vibrations and is fitted to calculated ones, so their prefactors are only typical ones. On 919 calculated states, most of them outside that fit, it misses the free energy's thermal part by 12% on average (about 13-fold in a rate at 280 °C), and by far more with bulky ligands, so it's shifted to match a like calculated state where there is one. Where H₂ meets a precursor's fragment, the estimate for a top or an added product is instead the median of the like calculated ones, which misses those by 7% on average. Every site is taken to cover 0.2 nm², to match the calculated one, to ignore its neighbours and to trap each molecule that strikes it while it's empty. Desorption follows from that by detailed balance. “At once” marks a constant over kT/h, about 10¹³ s⁻¹, where this theory fails and no spread is given. A reaction's rate is how fast an unreacted site is converted for good, if that were its only reaction. A product can fall back until its by-product leaves, or until a further step uses it up, which is assumed to take a second. Only the time that a site spends unreacted is counted, so a rate can exceed that step's. The rate includes the wait for a molecule, so it can't exceed the collisions, and methods that all reach that limit may still differ on the barrier. Tunnelling, other conformers and a weakly bound molecule's free gliding are left out, so the spread isn't the whole error. These are single steps on an ideal face, and not rates of growth.", "celsius": [150, 250, 350, 450], "gas_pressure_Pa": 10, "log10_collisions_with_a_site_per_second": [5.3, 5.2, 5.2, 5.1], "the_whole_molecule": {"vibrations": "calculated", "entropy_of_adsorption_J_per_mol_K_at_250_C_and_1_bar": -81, "desorption": {"log10_rate_constant_per_second": {"r²SCAN+rVV10": ["at once", "at once", "at once", "at once"], "rev-vdW-DF2": ["at once", "at once", "at once", "at once"], "optB88-vdW": ["at once", "at once", 13.1, 13.1], "HSE06-D3(BJ)": ["at once", "at once", 13.1, 13.1], "ωB97M-V": ["at once", "at once", "at once", 13.1]}}, "log10_share_of_sites_taken_if_it_did_not_react": {"r²SCAN+rVV10": [-7.9, -8.0, -8.0, -8.1], "rev-vdW-DF2": [-8.0, -8.1, -8.1, -8.1], "optB88-vdW": [-7.8, -7.9, -7.9, -8.0], "HSE06-D3(BJ)": [-7.8, -7.9, -7.9, -7.9], "ωB97M-V": [-7.9, -7.9, -8.0, -8.0], "spread": [0.2, 0.2, 0.2, 0.2]}}, "reactions": [{"equation": "Ru(C₅H₅)(CO)₂* + H₂ → RuH(C₅H₅)(CO)₂* + H*, with that H on an atom that held the fragment, and then RuC₇H₆O₂ leaves to the gas", "vibrations": "calculated", "over_its_transition_state_from_the_bound_molecule": {"log10_prefactor_per_second_at_250_C": 12.0, "arrhenius_activation_energy_eV_at_250_C": {"r²SCAN+rVV10": 1.15, "rev-vdW-DF2": 1.13, "optB88-vdW": 1.13, "HSE06-D3(BJ)": 1.19, "ωB97M-V": 1.19}, "log10_rate_constant_per_second": {"r²SCAN+rVV10": [-1.7, 0.9, 2.7, 4.0], "rev-vdW-DF2": [-1.5, 1.1, 2.8, 4.1], "optB88-vdW": [-1.5, 1.1, 2.8, 4.1], "HSE06-D3(BJ)": [-2.2, 0.5, 2.4, 3.7], "ωB97M-V": [-2.2, 0.5, 2.4, 3.7], "spread": [0.7, 0.6, 0.4, 0.4]}}, "log10_reverse_rate_constant_per_second": {"r²SCAN+rVV10": [-5.1, -1.4, 1.1, 3.0], "rev-vdW-DF2": [-3.8, -0.3, 2.1, 3.8], "optB88-vdW": [-2.5, 0.7, 2.9, 4.5], "HSE06-D3(BJ)": [-7.0, -3.0, -0.2, 1.9], "ωB97M-V": [-5.0, -1.3, 1.2, 3.0], "spread": [4.5, 3.7, 3.1, 2.6]}, "desorption_of_its_by_product": {"log10_prefactor_per_second_at_250_C": 18.5, "arrhenius_activation_energy_eV_at_250_C": {"r²SCAN+rVV10": 0.8, "rev-vdW-DF2": 0.74, "optB88-vdW": 1.0, "HSE06-D3(BJ)": 0.92, "ωB97M-V": 0.87}, "log10_rate_constant_per_second": {"r²SCAN+rVV10": [9.0, 10.8, 12.1, 12.9], "rev-vdW-DF2": [9.7, 11.4, 12.6, "at once"], "optB88-vdW": [6.6, 8.9, 10.4, 11.5], "HSE06-D3(BJ)": [7.5, 9.7, 11.1, 12.1], "ωB97M-V": [8.2, 10.2, 11.5, 12.5], "spread": [3.1, 2.5, 2.2, null]}}, "log10_chance_that_a_colliding_molecule_reacts_before_it_leaves": {"r²SCAN+rVV10": [-14.9, -12.3, -10.5, -9.2], "rev-vdW-DF2": [-14.8, -12.2, -10.4, -9.1], "optB88-vdW": [-14.5, -12.0, -10.3, -9.0], "HSE06-D3(BJ)": [-15.2, -12.5, -10.7, -9.4], "ωB97M-V": [-15.3, -12.6, -10.8, -9.4], "spread": [0.8, 0.6, 0.5, 0.4]}, "log10_rate_per_site_per_second_if_it_were_the_only_reaction": {"r²SCAN+rVV10": [-9.7, -7.1, -5.4, -4.1], "rev-vdW-DF2": [-9.5, -7.0, -5.2, -4.0], "optB88-vdW": [-9.3, -6.8, -5.1, -3.8], "HSE06-D3(BJ)": [-9.9, -7.3, -5.5, -4.2], "ωB97M-V": [-10.0, -7.4, -5.6, -4.3], "spread": [0.7, 0.6, 0.5, 0.5]}}, {"equation": "Ru(C₅H₅)(CO)₂* + H₂ → RuH(CO)₂* + CpH", "vibrations": "calculated and estimated", "over_its_transition_state_from_the_bound_molecule": {"log10_prefactor_per_second_at_250_C": 12.1, "log10_rate_constant_per_second": {"r²SCAN+rVV10": [-10.6, -6.2, -3.3, -1.2], "rev-vdW-DF2": [-9.5, -5.3, -2.5, -0.5], "optB88-vdW": [-9.2, -5.1, -2.3, -0.3], "HSE06-D3(BJ)": [-10.6, -6.2, -3.3, -1.2], "ωB97M-V": [-9.7, -5.5, -2.7, -0.6], "spread": [1.4, 1.1, 1.0, 0.9]}}, "log10_rate_per_site_per_second_if_it_were_the_only_reaction": {"r²SCAN+rVV10": [-18.5, -14.2, -11.3, -9.2], "rev-vdW-DF2": [-17.5, -13.4, -10.6, -8.6], "optB88-vdW": [-16.9, -13.0, -10.3, -8.3], "HSE06-D3(BJ)": [-18.4, -14.1, -11.2, -9.1], "ωB97M-V": [-17.5, -13.4, -10.6, -8.6], "spread": [1.6, 1.2, 1.0, 0.9]}}]}, "run_times": ["r²SCAN+rVV10 relaxation, with the learned potential PET-MAD choosing the steps, 10 runs (101 to 117 atoms): 49 to 235 s each on 16 vCPUs (AMD EPYC, Intel Xeon).", "r²SCAN+rVV10 single point, with a search for lower electronic states, 18 runs (101 to 117 atoms): 58 to 183 s each on 16 vCPUs (AMD EPYC, Intel Xeon).", "r²SCAN+rVV10 relaxation of a molecule in the DFT code, with the learned potential PET-MAD choosing the steps, 3 runs (2 to 16 atoms): 13 to 154 s each on 8 vCPUs (AMD EPYC, Intel Xeon).", "r²SCAN+rVV10 single point of a molecule in the DFT code, with a search for lower electronic states, 3 runs (2 to 16 atoms): 18 to 184 s each on 8 vCPUs (AMD EPYC, Intel Xeon).", "search for the step's paths with the learned potential PET-MAD and D3(BJ), 2 runs (117 atoms): 3,121 to 3,503 s each on 16 vCPUs (AMD EPYC).", "first guesses at the step's saddles with the learned potential PET-MAD and D3(BJ), 2 runs (117 atoms): 442 to 476 s each on 16 vCPUs (AMD EPYC).", "searches for saddles and their ends with a learned potential, and not DFT, 6 runs (117 atoms): 14 to 840 s each on one shared H100.", "turning groups about their bonds, with no energies, 2 runs: 2 s each on 4 vCPUs (AMD EPYC).", "checks of the proposed structures with the learned potential PET-MAD and D3(BJ), 2 runs (117 atoms): 238 to 463 s each on 8 vCPUs (AMD EPYC).", "r²SCAN+rVV10 search for saddles and their ends in the DFT code, with the learned potential PET-MAD choosing the steps, 2 runs (117 atoms): 567 to 834 s each on 32 vCPUs (AMD EPYC).", "anneals by molecular dynamics, and relaxations with a learned potential, and not DFT, 2 runs (106 to 117 atoms): 27 to 72 s each on one shared H100.", "rev-vdW-DF2 single point of a molecule in the DFT code, with a search for lower electronic states, 3 runs (2 to 16 atoms): 10 to 91 s each on 8 vCPUs (AMD EPYC, Intel Xeon).", "optB88-vdW single point of a molecule in the DFT code, with a search for lower electronic states, 3 runs (2 to 16 atoms): 10 to 92 s each on 8 vCPUs (AMD EPYC, Intel Xeon).", "HSE06-D3(BJ) single point of a molecule in the DFT code, with a search for lower electronic states, 2 runs (2 to 11 atoms): 9 to 30 s each on 8 vCPUs (AMD EPYC).", "ωB97M-V single point of a molecule in the DFT code, with a search for lower electronic states, 2 runs (2 to 11 atoms): 25 to 69 s each on 8 vCPUs (AMD EPYC).", "rev-vdW-DF2 single point, with a search for lower electronic states, 2 runs (101 to 115 atoms): 66 to 267 s each on 16 vCPUs (Intel Xeon).", "optB88-vdW single point, with a search for lower electronic states, 2 runs (101 to 115 atoms): 64 to 88 s each on 16 vCPUs (Intel Xeon).", "HSE06-D3(BJ) single point, with a search for lower electronic states (115 atoms): 15 s on one H100.", "ωB97M-V single point, with a search for lower electronic states (115 atoms): 36 s on one H100.", "rev-vdW-DF2 single points on 3 structures in the DFT code, with a search for lower electronic states (117 atoms): 149 s on 16 vCPUs (AMD EPYC).", "optB88-vdW single points on 3 structures in the DFT code, with a search for lower electronic states (117 atoms): 199 s on 16 vCPUs (Intel Xeon).", "HSE06-D3(BJ) single points on 3 structures in the DFT code, with a search for lower electronic states (117 atoms): 42 s on one H100.", "ωB97M-V single points on 3 structures in the DFT code, with a search for lower electronic states (117 atoms): 101 s on one H100.", "r²SCAN+rVV10 search for saddles and their ends in the DFT code, with the learned potential PET-MAD choosing the steps, 2 runs (117 atoms): 147 to 190 s each on one H100.", "rev-vdW-DF2 single points on 5 structures in the DFT code, with a search for lower electronic states (117 atoms): 467 s on 16 vCPUs (Intel Xeon).", "optB88-vdW single points on 5 structures in the DFT code, with a search for lower electronic states (117 atoms): 576 s on 16 vCPUs (AMD EPYC).", "HSE06-D3(BJ) single points on 5 structures in the DFT code, with a search for lower electronic states (117 atoms): 72 s on one H100.", "ωB97M-V single points on 5 structures in the DFT code, with a search for lower electronic states (117 atoms): 183 s on one H100.", "r²SCAN+rVV10 force constants by finite differences in the DFT code, 8 runs (101 to 117 atoms): 65 to 744 s each on 16 vCPUs (AMD EPYC, Intel Xeon).", "r²SCAN+rVV10 force constants by finite differences in the DFT code, 2 runs (2 to 16 atoms): 25 to 1,554 s each on 8 vCPUs (AMD EPYC, Intel Xeon).", "HSE06-D3(BJ) single point, with a search for lower electronic states (101 atoms): 371 s on 16 vCPUs (Intel Xeon).", "ωB97M-V single point, with a search for lower electronic states (101 atoms): 499 s on 16 vCPUs (Intel Xeon).", "HSE06-D3(BJ) single point of a molecule in the DFT code, with a search for lower electronic states (16 atoms): 39 s on 16 vCPUs (Intel Xeon).", "ωB97M-V single point of a molecule in the DFT code, with a search for lower electronic states (16 atoms): 325 s on 16 vCPUs (Intel Xeon)."]}